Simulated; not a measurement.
{"formula": "KMgZnBr5", "space_group": "C2/c", "property": "orbital make-up of the electronic states", "method": {"name": "r²SCAN+rVV10, with Löwdin's projections of the states", "program": "our DFT code", "known_error": "In our tests on 61 crystals, our DFT code and VASP agreed within 0.05 eV on a centre and 1 point on a share nine times in ten, but another choice of orbitals often changes a share by 10 to 60% of itself, and typically moves a centre by 0.1 eV, or by 0.3 for an early metal's d and 0.7 for a metal's p."}, "notes": ["Our DFT code projects the states on free atoms' orbitals, made orthogonal by Löwdin's method, and our own script averages over energy, so counts and shares are approximate.", "A shell's centre is the mean energy of the middle 80% of its filled states, over all its element's atoms, and its marks are the means around their 10% and 90% points. Its count includes its share of the bonds, so a formally empty shell has one too.", "In our tests against measurement (in arXiv:1505.05245 and arXiv:2007.11150), r²SCAN put the d states of Zn and Cd 1.6 to 3.2 eV too high.", "Energies are from the valence-band top, and states are counted down to −17 eV. A shell may have gaps between its marks, so its centre is a mean and needn't be a level. Weight in a distant band can pull a mark far out, and the centre too.", "The shares of the highest filled and the lowest empty state are means over any states that are degenerate with them. Those within 0.3 eV can differ, since a flatter band nearby can outweigh that state.", "These states are calculated without spin–orbit coupling, which would split Br 4p.", "The remaining notes are on the crystal's structure and ground state.", "The gap of a halide in r²SCAN+rVV10 is typically 25 to 35% too narrow, by our tests."], "caution": "Some of these results are doubtful; see the notes after them.", "structure": {"cell": {"a": 8.996, "b": 11.885, "c": 9.555, "beta": 112.12}, "sites": [["K", "4e", 0, 0.3493, 0.25], ["Mg", "4a", 0, 0, 0], ["Zn", "4e", 0, 0.6857, 0.25], ["Br", "4e", 0, 0.0779, 0.25], ["Br", "8f", 0.1213, 0.2041, 0.6115], ["Br", "8f", 0.1885, 0.4296, 0.9468]], "relaxed_in": "r²SCAN+rVV10", "starting_structure": "a calculated one from the Alexandria database"}, "values": {"filled_shells": {"K 3p": {"electrons_per_atom": 6.0, "centre_eV": -11.79, "lower_mark_eV": -11.8, "upper_mark_eV": -11.8}, "Zn 3d": {"electrons_per_atom": 10.0, "centre_eV": -5.4, "lower_mark_eV": -5.5, "upper_mark_eV": -4.7}, "Br 4p": {"electrons_per_atom": 5.7, "centre_eV": -1.32, "lower_mark_eV": -3.2, "upper_mark_eV": -0.3}}, "shares_within_0.3_eV_of_the_valence_band_top_percent": {"Br 4p": 97, "Zn 3d": 1, "the rest": 1}, "shares_within_0.3_eV_of_the_conduction_band_bottom_percent": {"Br 4p": 13, "the rest": 87}, "shares_of_the_highest_filled_state_percent": {"Br 4p": 97, "Zn 3d": 2, "the rest": 1}, "shares_of_the_lowest_empty_state_percent": {"Br 4p": 10, "the rest": 90}}, "ground_state": {"method": "r²SCAN+rVV10", "program": "our DFT code", "energy_above_hull_meV_per_atom": 26, "magnetic_order": "none"}, "notes_on_the_results": {"notes": ["The highest energy at which K 3p holds most of the states is −11.75 eV, and the next band begins 6.20 eV above that.", "The rest of the states lies in shells that aren't named, such as most elements' outer s, or in no orbital, as between the atoms. At the conduction-band bottom it is so large that the named shells are a poor description. Most metals' empty p shells aren't projected on, so their neighbours' counts and shares take in part of that weight."]}, "run_times": {"this_property": ["Our DFT code, r²SCAN+rVV10 single point with density of states (16 atoms, 48 k-points, 448-point k-mesh for the density of states): 52 s on 16 vCPUs (Intel Xeon)."]}}